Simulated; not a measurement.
{"stack_from_the_bottom_up": "Cu(111) | 4 atomic planes of W2N(001) | Cu(111)", "subject": "The electrical resistance and the adhesion of a thin crystalline layer between two conductors, as at the floor of a via in a chip's wiring.", "series": ["Conductors on both sides of 4 atomic planes of W2N(001) (what changes is the conductor, and with it the match of the lattices)", "Liners between two crystals of Cu(111) (what changes is the liner, which is one sheet, a film of about 1 nm, or a few such films)"], "method": {"structure": "Plane-wave PAW r²SCAN in our DFT code, at 0 K, with a smooth cutoff centred on 510 eV and no spin–orbit coupling. The slab has 136 atoms and 55 Å², with vacuum beyond it and a dipole correction. Its crystals share one plane lattice, at which each bulk was relaxed along the normal. Each lead's outer planes keep that bulk's spacing, and the upper ones move as one block. The rest was relaxed with 14 k-points in the plane and 0.2 eV of Gaussian smearing, without spin.", "search": "The learned potentials PET-MAD-XS and PET-MAD proposed forms, in 360 relaxations and short anneals. Those varied each crystal's translation and twin, and the number of each lead's atoms at its face (by whole formula units), which come from or go to its bulk. 2 of 2 independent searches ended within 0.01 J/m² of PET-MAD's lowest. r²SCAN relaxed 5 forms, and the lowest that kept both leads' crystals whole is given. The faces, their terminations and orientation, and the repeat were chosen, and not searched. The interfaces were kept sharp, so mixing and reaction weren't tried.", "resistance": "Landauer transmission at zero bias between two semi-infinite perfect crystals, from plane-wave PAW DFT in our DFT code, in r²SCAN, PBEsol and LAK (the meta-GGA of Lebeda, Aschebrock and Kümmel), all on one structure. The junction's potential comes from a slab of 236 atoms, with about 15 Å or more of each crystal, k-points that span 38 Å or more, a Gaussian smearing of 0.1 eV and no search for lower electronic states. Each crystal's potential comes from a bulk run of its own. The plane waves fade out smoothly around 510 eV in r²SCAN, 480 eV in PBEsol and 570 eV in LAK. The conductance per area, G, is averaged over the electrons' energies at 300 K, with the atoms at rest, and is summed over 90 inequivalent k-points in r²SCAN, on a fixed mesh of 22×8. With G₁ and G₂ the perfect crystals' ballistic conductances, the specific resistance is 1/G − (1/G₁ + 1/G₂)/2, a formula that takes the arriving electrons' directions to be randomised. 1 fΩ m² is 10⁻¹⁵ Ω m².", "adhesion": "The work of adhesion parts two materials. A bare lead is left with a perfect, pure face, for which any atoms come from or go to its bulk, and a film stays on its other side. The stack has the same layers from both ends, so only its upper side was parted. Each half keeps the stack's plane lattice, and was shaken and relaxed by r²SCAN, with no search for reconstructions. The energies are single points with 32 k-points and 0.15 eV of smearing, extrapolated to none, each with a search for lower electronic states, which tries other magnetic orders in r²SCAN only. PBEsol and RPBE use r²SCAN's structures, scaled evenly to their own mean volume of the two leads."}, "checks_and_errors": {"resistance": "This method missed its lab check. On sharp joins of 27 pairs of elemental metals, the main method differed from the resistances measured in cold, mostly sputtered multilayers by a factor of 1.8 on average, with 16 too high, and several off by over threefold. A magnet counted by a quarter of the sum of its two spins' resistances. Without the 4 pairs that mix most in those samples the mean factor was 1.6. Where two pairs' measurements differ by over 75%, it ordered them rightly 83% of the time. Through a layer of h-BN it was many orders of magnitude under the one measurement, whose transferred sheet may not have been in clean contact. We found no usable measurement for a conducting liner, a residue or a compound's join. As a second code, SIESTA with TBtrans repeated 88 of our smaller junctions in PBEsol, on the same structures and by the same formula. Of those, 53 had a liner or residue, and 81 were drawn at random. It gave no result on 2 more. It hadn't finished 2 more. Our DFT code's whole resistance differed from SIESTA's by a median 1.9%, and by at most 17%.", "adhesion": "Works of adhesion missed our lab check, on 12 similar pairs, nearly all with Cu. Clean cells at 0 K differed from the measurements, most of which were made hot, by 99% of their size on average (10 too high).", "our_tests_of_these_stacks": "In 12 stacks, longer leads with refined k-points moved the resistance by under 4%, but by 9% through graphene. In eight, denser k-points moved the work by under 1%. Relaxing 4 Å more of each lead moved the work by up to 3%, and the resistance by up to 4% in six joins and by 5, 9 and 21% through three crystalline films. In 11 such stacks drawn at random, a search of twice the effort from another seed found a form over 0.01 J/m² lower once, by 0.08 J/m². The match matters more: Mo(001) | TiN(001) | Mo(001) had about three times the resistance and twice the adhesion with Mo[100] along TiN[110], atom for atom, as with their cube axes aligned, at 8:9 cells.", "limits": "The film has no vacancies or grain boundaries, and its atoms are at rest, so it lacks a real film's own resistivity, and its resistance needn't rise with its thickness. A real liner is often amorphous, off its formula or oxidised. A small repeat has no widely spaced misfit dislocations, and fixes the crystals' orientation and strain."}, "layers_in_r²SCAN": {"lower Cu": {"crystal": "fcc", "surface_cells": 10, "principal_strains_in_the_plane_percent": [0.6, -0.7], "strain_along_the_normal_percent": 0.0}, "W2N": {"crystal": "fcc metal with ordered N in half of its octahedral holes", "surface_cells": 3, "principal_strains_in_the_plane_percent": [1.4, -1.2], "height_from_its_lowest_atom_to_its_highest_A": 6.06, "mean_and_largest_distance_of_an_atom_from_its_crystal's_site_A": [0.1, 0.16], "least_angle_between_its_closest_rows_of_metal_atoms_and_those_of_the_crystal_below_deg": 14}, "upper Cu": {"crystal": "fcc", "surface_cells": 10, "principal_strains_in_the_plane_percent": [0.6, -0.7], "strain_along_the_normal_percent": 0.0, "least_angle_between_its_closest_rows_of_metal_atoms_and_those_of_the_crystal_below_deg": 14, "orientation": "the lower lead's, turned by 180° about the normal"}, "atoms_added_to_the_lower_and_the_upper_lead's_perfect_face": [0, 0]}, "resistance": {"by_method": {"r²SCAN": {"specific_resistance_fOhm_m2": 2.09, "conductance_per_fOhm_m2": 0.3349, "perfect_crystal's_ballistic_conductance_per_fOhm_m2": 1.11, "percent_of_channels_reflected": 69.9, "change_in_the_resistance_on_every_other_k_point_percent": -1.5}, "PBEsol": {"specific_resistance_fOhm_m2": 2.03, "conductance_per_fOhm_m2": 0.3417, "perfect_crystal's_ballistic_conductance_per_fOhm_m2": 1.11, "percent_of_channels_reflected": 69.3, "change_in_the_resistance_on_every_other_k_point_percent": -1.8}, "LAK": {"specific_resistance_fOhm_m2": 2.14, "conductance_per_fOhm_m2": 0.329, "perfect_crystal's_ballistic_conductance_per_fOhm_m2": 1.11, "percent_of_channels_reflected": 70.5, "change_in_the_resistance_on_every_other_k_point_percent": -1.4}}, "range_across_methods_as_percent_of_their_mean": 5.4, "what_it_adds_to_a_via_of_10_by_10_nm_in_r²SCAN_ohm": 20.9}, "adhesion": {"W2N | upper Cu": {"work_of_adhesion_J_m2": {"r²SCAN": 2.72, "PBEsol": 2.92, "RPBE": 2.08}, "work_functions_of_the_parted_faces_in_r²SCAN_eV": {"lower half": 3.63, "upper half": 4.86}}}, "bonds_and_charges_in_r²SCAN": {"lower Cu | W2N": {"spacing_of_the_two_first_layers_A": 2.35, "their_ranges_of_heights_A": [0.11, 0.13], "pairs_of_the_two_materials": {"Cu-N": {"shortest_A": 2.59}, "Cu-W": {"shortest_A": 2.62, "within_3.32_A": {"per_nm2": 34.4, "mean_A": 2.82}}}, "atoms_at_the_interface": {"lower Cu": {"Cu": {"atoms": 10, "mean_bader_charge_e": -0.07}}, "W2N": {"W": {"atoms": 6, "mean_bader_charge_e": 0.92}, "N": {"atoms": 3, "mean_bader_charge_e": -1.59}}}}, "W2N | upper Cu": {"spacing_of_the_two_first_layers_A": 2.35, "their_ranges_of_heights_A": [0.14, 0.18], "pairs_of_the_two_materials": {"N-Cu": {"shortest_A": 2.55}, "W-Cu": {"shortest_A": 2.61, "within_3.32_A": {"per_nm2": 32.5, "mean_A": 2.79}}}, "atoms_at_the_interface": {"W2N": {"W": {"atoms": 6, "mean_bader_charge_e": 0.92}, "N": {"atoms": 3, "mean_bader_charge_e": -1.59}}, "upper Cu": {"Cu": {"atoms": 10, "mean_bader_charge_e": -0.07}}}}, "the leads' deeper relaxed planes": {"lower Cu": {"Cu": {"atoms": 20, "mean_bader_charge_e": 0.0}}, "upper Cu": {"Cu": {"atoms": 20, "mean_bader_charge_e": 0.0}}}, "net_bader_charge_e_per_nm2": {"lower Cu": -1.2, "W2N": 2.5, "upper Cu": -1.2}}, "structure": {"about": "The relaxed slab. Its first 20 atoms and its next 20 are perfect crystal, which the lower and the upper lead continue.", "cell_A": [[4.349, 0.0, 0.0], [0.0, 12.7165, 0.0], [0.0, 0.0, 41.0]], "atoms_A": [["Cu", 2.836, 5.087, 8.565], ["Cu", 0.662, 6.358, 8.565], ["Cu", 2.836, 7.63, 8.565], ["Cu", 0.662, 8.902, 8.565], ["Cu", 2.836, 10.173, 8.565], ["Cu", 0.662, 11.445, 8.565], ["Cu", 2.836, 0.0, 8.565], ["Cu", 0.662, 1.272, 8.565], ["Cu", 2.836, 2.543, 8.565], ["Cu", 0.662, 3.815, 8.565], ["Cu", 3.545, 6.358, 6.5], ["Cu", 1.371, 7.63, 6.5], ["Cu", 3.545, 8.902, 6.5], ["Cu", 1.371, 10.173, 6.5], ["Cu", 3.545, 11.445, 6.5], ["Cu", 1.371, 0.0, 6.5], ["Cu", 3.545, 1.272, 6.5], ["Cu", 1.371, 2.543, 6.5], ["Cu", 3.545, 3.815, 6.5], ["Cu", 1.371, 5.087, 6.5], ["Cu", 0.686, 1.265, 31.585], ["Cu", 2.861, -0.007, 31.585], ["Cu", 0.686, 11.438, 31.585], ["Cu", 2.861, 10.166, 31.585], ["Cu", 0.686, 8.895, 31.585], ["Cu", 2.861, 7.623, 31.585], ["Cu", 0.686, 6.351, 31.585], ["Cu", 2.861, 5.08, 31.585], ["Cu", 0.686, 3.808, 31.585], ["Cu", 2.861, 2.536, 31.585], ["Cu", 1.395, 2.536, 33.65], ["Cu", 3.57, 1.265, 33.65], ["Cu", 1.395, -0.007, 33.65], ["Cu", 3.57, 11.438, 33.65], ["Cu", 1.395, 10.166, 33.65], ["Cu", 3.57, 8.895, 33.65], ["Cu", 1.395, 7.623, 33.65], ["Cu", 3.57, 6.351, 33.65], ["Cu", 1.395, 5.08, 33.65], ["Cu", 3.57, 3.808, 33.65], ["Cu", 0.687, 1.279, 14.82], ["Cu", 2.892, 2.53, 14.715], ["Cu", 0.707, 3.854, 14.745], ["Cu", 2.918, 5.09, 14.793], ["Cu", 0.707, 6.323, 14.738], ["Cu", 2.891, 7.65, 14.716], ["Cu", 0.684, 8.895, 14.823], ["Cu", 2.91, 10.15, 14.784], ["Cu", 0.722, 11.448, 14.723], ["Cu", 2.913, 0.022, 14.79], ["Cu", 1.408, 2.543, 12.692], ["Cu", 3.591, 3.817, 12.678], ["Cu", 1.432, 5.089, 12.685], ["Cu", 3.59, 6.362, 12.68], ["Cu", 1.408, 7.636, 12.692], ["Cu", 3.594, 8.907, 12.658], ["Cu", 1.422, 10.162, 12.708], ["Cu", 3.587, 11.447, 12.71], ["Cu", 1.422, 0.016, 12.71], ["Cu", 3.593, 1.271, 12.661], ["Cu", 2.127, 3.81, 10.62], ["Cu", 4.304, 5.087, 10.63], ["Cu", 2.127, 6.362, 10.621], ["Cu", 4.302, 7.63, 10.612], ["Cu", 2.123, 8.902, 10.618], ["Cu", 4.304, 10.179, 10.626], ["Cu", 2.13, 11.445, 10.638], ["Cu", 4.304, -0.005, 10.628], ["Cu", 2.123, 1.271, 10.619], ["Cu", 4.302, 2.543, 10.612], ["W", 4.06, 7.2, 17.046], ["W", 4.074, 2.917, 17.046], ["W", 3.883, 11.418, 17.059], ["N", 1.882, 7.175, 17.122], ["N", 1.895, 2.94, 17.121], ["N", 1.71, 11.416, 17.113], ["W", 1.832, 9.297, 17.18], ["W", 1.788, 5.057, 17.172], ["W", 1.828, 0.818, 17.179], ["W", 4.012, 9.298, 18.851], ["W", 4.029, 5.058, 18.839], ["W", 4.013, 0.82, 18.851], ["N", 3.953, 11.416, 19.183], ["N", 3.91, 7.174, 19.166], ["N", 3.907, 2.941, 19.166], ["W", 1.736, 11.416, 19.182], ["W", 1.749, 7.181, 19.182], ["W", 1.749, 2.935, 19.18], ["W", 1.769, 9.298, 20.975], ["W", 1.782, 5.058, 20.961], ["W", 1.77, 0.819, 20.975], ["N", 3.961, 9.302, 20.981], ["N", 3.916, 5.058, 20.972], ["N", 3.959, 0.814, 20.981], ["W", 3.841, 11.416, 21.316], ["W", 3.859, 7.177, 21.297], ["W", 3.859, 2.938, 21.298], ["W", 1.74, 11.416, 22.992], ["W", 1.701, 7.175, 22.964], ["W", 1.699, 2.942, 22.966], ["N", 1.63, 0.819, 23.04], ["N", 1.62, 9.297, 23.04], ["N", 1.801, 5.059, 23.024], ["W", 3.803, 0.847, 23.099], ["W", 3.793, 9.269, 23.099], ["W", 3.98, 5.057, 23.101], ["Cu", 2.91, 10.209, 25.419], ["Cu", 0.73, 8.884, 25.392], ["Cu", 2.928, 7.62, 25.303], ["Cu", 0.701, 6.367, 25.367], ["Cu", 2.898, 5.082, 25.476], ["Cu", 0.704, 3.792, 25.37], ["Cu", 2.932, 2.539, 25.298], ["Cu", 0.731, 1.281, 25.394], ["Cu", 2.91, 12.672, 25.427], ["Cu", 0.697, 11.441, 25.399], ["Cu", 3.607, 11.44, 27.523], ["Cu", 1.432, 10.171, 27.463], ["Cu", 3.611, 8.894, 27.437], ["Cu", 1.451, 7.619, 27.433], ["Cu", 3.607, 6.361, 27.482], ["Cu", 1.414, 5.082, 27.468], ["Cu", 3.606, 3.804, 27.48], ["Cu", 1.452, 2.546, 27.433], ["Cu", 3.612, 1.271, 27.44], ["Cu", 1.432, -0.005, 27.466], ["Cu", 4.323, 0.001, 29.537], ["Cu", 2.138, 11.437, 29.541], ["Cu", 4.323, 10.158, 29.536], ["Cu", 2.154, 8.892, 29.516], ["Cu", 4.329, 7.626, 29.514], ["Cu", 2.145, 6.35, 29.53], ["Cu", 4.319, 5.08, 29.54], ["Cu", 2.145, 3.809, 29.529], ["Cu", 4.329, 2.534, 29.514], ["Cu", 2.154, 1.267, 29.518]]}, "run_times": ["r²SCAN relaxation of a bulk crystal, in our DFT code (1 atoms): 4 s on 8 vCPUs (AMD EPYC).", "r²SCAN relaxation of a bulk crystal, in our DFT code (6 atoms): 13 s on 16 vCPUs (AMD EPYC).", "r²SCAN relaxation of the bulk crystals on their common plane lattice, in our DFT code (6 atoms): 66 s on 16 vCPUs (AMD EPYC).", "search for the stack's forms with the learned potentials PET-MAD-XS and PET-MAD, 2 runs (136 atoms): 683 to 931 s each on 16 vCPUs (AMD EPYC).", "r²SCAN relaxation of the stack, in our DFT code (136 atoms): 43 s on one H100.", "r²SCAN relaxation of the stack, in our DFT code, 4 runs (135 to 136 atoms): 40 to 47 s each on one H200.", "r²SCAN single point of a strained bulk crystal, in our DFT code (1 atoms): 42 s on 16 vCPUs (AMD EPYC).", "r²SCAN single point, in our DFT code, 3 runs (50 to 136 atoms): 28 to 76 s each on one H200.", "r²SCAN relaxation of one of the parted halves, in our DFT code, 2 runs (50 to 86 atoms): 9 to 29 s each on one H200.", "PBEsol relaxation of a bulk crystal, in our DFT code (1 atoms): 6 s on 8 vCPUs (AMD EPYC).", "PBEsol single point, in our DFT code, 3 runs (50 to 136 atoms): 19 to 42 s each on one H200.", "RPBE relaxation of a bulk crystal, in our DFT code (1 atoms): 6 s on 8 vCPUs (AMD EPYC).", "RPBE single point, in our DFT code, 3 runs (50 to 136 atoms): 17 to 47 s each on one H200.", "r²SCAN transmission in our DFT code (236 atoms): 114 s on one H200.", "PBEsol transmission in our DFT code (236 atoms): 100 s on one H200.", "LAK transmission in our DFT code (236 atoms): 118 s on one H200."]}